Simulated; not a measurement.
{"formula": "Sr4Fe3IrO12", "space_group": "P4/m", "property": "relaxed structure and formation energy", "method": {"name": "r²SCAN+U (U = 2.5 eV on Fe)", "program": "dft", "known_error": "On oxides and halides with a U in our tests, it missed measured formation enthalpies by 0.03 eV per atom and volumes by 1% on average. Its competing phases and elements may have used any of our builds. Put on one zero, their energies agreed within 0.13 meV per atom in nine of ten, but about one magnetic run in fifty ended in another state."}, "notes": ["A learned potential took the relaxation's first steps, and DFT finished it. No distortion of lower symmetry was looked for, except any that an order of spins or orbitals brings, so the crystal may be unstable against one.", "The values with spin–orbit coupling rest on a further run, with no atom moved and the spins started along c. All the others leave it out.", "The hull is built from a list of measured and predicted phases of these elements, in the same method. Most of those were relaxed by a learned potential and then loosely by DFT, which in a few left the potential's cell as it was.", "The energies of the metals with a U, and of O₂, F₂ and Cl₂, each have a shift that is fitted to measured formation enthalpies.", "A label such as Fe1 counts that element's sites, in the structure's order.", "The formation energy is relative to fcc Sr (ferromagnetic in r²SCAN, unlike the real metal; the moments lower that metal by about 8 meV per Sr atom), Fe's fitted energy, fcc Ir and O₂'s fitted energy.", "Our list of phases has no other structure of this formula, so none was compared.", "The magnetic orders were compared without spin–orbit coupling, which is strong on Ir, and can change which is lowest.", "r²SCAN+U can choose the wrong magnetic order, or give one to a crystal that really has none."], "caution": "Some of these results are doubtful; see the notes after them.", "values": {"formation_energy_eV_per_atom": -2.214, "energy_above_hull_meV_per_atom": 0, "band_gap_eV": 0.42, "density_g_per_cm3": 6.26, "volume_Å3_per_atom": 11.96, "magnetic_order": "ferrimagnetic", "kind_of_order_is_decided_in_this_method": true, "net_moment_μB_per_formula_unit": 7.0, "formation_energy_with_spin_orbit_eV_per_atom": -2.218, "band_gap_with_spin_orbit_eV": 0.41, "dimensions_of_bonding": 3, "is_polar": false, "nearest_neighbours_Å": {"Fe–O": 1.87, "Ir–O": 1.92, "Sr–O": 2.61}, "neighbours": {"Sr": "12 O (10 at 2.61 to 2.74 and 2 at 3.16 Å) [SrO₁₂ cuboctahedron]", "Fe1": "6 O (4 at 1.99 and 2 at 2.00 Å) [FeO₆ octahedron]", "Fe2": "6 O (2 at 2.01 and 4 at 2.02 Å) [FeO₆ octahedron]", "Fe3": "6 O (4 at 1.87 and 2 at 2.09 Å) [FeO₆ octahedron, uneven bonds]", "Ir": "6 O (2 at 1.92 and 4 at 1.93 Å) [IrO₆ octahedron]", "O1 and O3": "2 Fe at 1.87 to 2.01 Å (177 to 180° apart) and 4 Sr at 2.66 to 2.74 Å", "O2": "1 Ir at 1.92 Å, 1 Fe at 2.09 Å (Ir–O–Fe 180°) and 4 Sr at 2.74 Å", "O4": "1 Ir at 1.93 Å, 1 Fe at 2.02 Å (Ir–O–Fe 156°) and 4 Sr (2 at 2.61 and 2 at 3.16 Å)"}, "shortest_distances_of_other_pairs_Å": {"Sr–Fe": 3.32, "Sr–Ir": 3.46, "Sr–Sr": 3.77, "Fe–Fe": 3.86, "Fe–Ir": 3.86}, "lowest_mixture_of_other_formulas": [{"formula": "Sr3Fe2IrO9", "space_group": "P-3m1", "share_of_atoms": 0.75, "formation_energy_eV_per_atom": -2.205, "structure_is_from": "Alexandria"}, {"formula": "SrFeO3", "space_group": "Pm-3m", "share_of_atoms": 0.25, "formation_energy_eV_per_atom": -2.236, "structure_is_from": "the Materials Project"}], "energy_above_that_mixture_meV_per_atom": -1}, "structure": {"cell": {"a": 5.465, "c": 8.012}, "sites": [["Sr", "4i", 0, 0.5, 0.2353], ["Fe", "1a", 0, 0, 0], ["Fe", "1b", 0, 0, 0.5], ["Fe", "1c", 0.5, 0.5, 0], ["Ir", "1d", 0.5, 0.5, 0.5], ["O", "2g", 0, 0, 0.2491], ["O", "2h", 0.5, 0.5, 0.2609], ["O", "4j", 0.2504, 0.2654, 0], ["O", "4k", 0.2029, 0.69, 0.5]], "relaxed_in": "r²SCAN+U (U = 2.5 eV on Fe)", "before_relaxation": {"source": "a guess, made by putting other elements into another crystal's structure, and relaxing or resizing it with learned potentials", "space_group": "P4/m", "cell": {"a": 5.447, "c": 7.906}, "sites": [["Sr", "4i", 0, 0.5, 0.2372], ["Fe", "1a", 0, 0, 0], ["Fe", "1b", 0, 0, 0.5], ["Fe", "1c", 0.5, 0.5, 0], ["Ir", "1d", 0.5, 0.5, 0.5], ["O", "2g", 0, 0, 0.2428], ["O", "2h", 0.5, 0.5, 0.2514], ["O", "4j", 0.2422, 0.2506, 0], ["O", "4k", 0.2061, 0.7053, 0.5]]}}, "notes_on_the_results": {"notes": ["Through its 12 O, Sr shares faces with 6 Sr, 6 Fe and 2 Ir, and corners with 12 Sr. Through its 6 O, Fe1 shares faces with 8 Sr, and corners with 6 Fe (Fe–O–Fe 177 to 180°). Through its 6 O, Fe2 shares faces with 8 Sr, and corners with 2 Fe (Fe–O–Fe 180°) and 4 Ir. Through its 6 O, Fe3 shares faces with 8 Sr, and corners with 4 Fe (Fe–O–Fe 177°) and 2 Ir. Through its 6 O, Ir shares faces with 8 Sr, and corners with 6 Fe.", "The relaxed crystal is itself among the listed phases, one built by analogy with a form of Sr₄Ti₃IrO₁₂.", "Occupations of the d shells' natural orbitals, out of 1 for each spin, with U = 2.5 eV on Fe: Fe1, majority 1.00 × 3, 0.96 × 2 and minority 0.29, 0.23, 0.13, 0.12 × 2; Fe2, majority 0.99 × 3, 0.98 × 2 and minority 0.29, 0.21, 0.12 × 2, 0.09; Fe3, majority 1.00 × 3, 0.98, 0.78 and minority 0.33, 0.21, 0.18 × 3.", "The electrons with a U may settle in several states, and this is the lowest that a search found in this cell.", "Whether the band gap is direct is left open, since the calculated cell is nearly 2 copies of a smaller one, whose bands it folds together.", "The crystal has moments on Ir, which has no U, and in our tests on such compounds the gap in r²SCAN+U was typically a third of HSE06's."]}, "run_times": {"relaxation_and_ground_state": ["The learned potential PET-OMat, first guess at the structure, which DFT may not use (20 atoms): 13 s on 4 vCPUs (AMD EPYC).", "r²SCAN+U single point, 5 runs (20 atoms, 36 k-points, spin-polarised): from 13 s (light settings) to 19 s on 4 vCPUs (AMD EPYC), summing to 78 s.", "r²SCAN+U single point, 28 runs (spin-polarised): from 8 s (20 atoms, 108 k-points, light settings) to 63 s (40 atoms, 96 k-points) on 16 vCPUs (AMD EPYC), summing to 11 min.", "r²SCAN+U search for the lowest filling of the orbitals, 2 runs (20 atoms, 18 k-points, spin-polarised, light settings): 17 to 51 s each on 4 vCPUs (AMD EPYC).", "r²SCAN+U relaxation, 4 runs (spin-polarised, 7 steps): from 20 s (20 atoms, 72 k-points) to 89 s (40 atoms, 96 k-points) on 16 vCPUs (AMD EPYC), summing to 3.7 min.", "r²SCAN+U single point (20 atoms, 108 k-points, light settings): 29 s on 4 vCPUs (AMD EPYC).", "r²SCAN+U single point with band energies, 4 runs (20 atoms, spin-polarised): from 10 s (75 k-points, bands at 16 k-points) to 26 s (192 k-points, bands at 100 k-points) on 16 vCPUs (AMD EPYC), summing to 66 s.", "r²SCAN+U+SOC single point with band energies (20 atoms, 75 k-points, bands at 16 k-points): 26 s on 16 vCPUs (AMD EPYC).", "Together these used 4.4 vCPU-hours."]}}